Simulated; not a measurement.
{"reaction": "InMe(NMe2)2 → In(NMe2)2 + Me", "what": "Loss of Me from bis(dimethylamido)(methyl)indium as a radical, in the gas", "ligands": {"Me": "methyl", "NMe2": "dimethylamido"}, "about": "Each species is calculated as one uncharged molecule in vacuum, in its lowest form found, whatever its form in a real solid, liquid or vapour. Molecules are chosen to fill series, and some have never been made.", "series": ["Loss of Me from MMe(NMe2)2 as a radical, in the gas", "Loss of X from In(NMe2)2X as a radical, in the gas", "Loss of Me from InMeZ2 as a radical, in the gas", "Loss of Me from InMeₙ(NMe2)₃₋ₙ as a radical, in the gas"], "method": {"program": "The DFT code, in Gaussian basis sets, with all electrons and scalar relativity (X2C).", "structures": "Shapes, conformers and spins were searched with the learned potential OrbMol-v2. The lowest few of each spin were then relaxed in PBE0-D3(BJ), which also gave the harmonic vibrations. That used x2c-TZVPPall on C and H, and the energies' basis on other atoms.", "energies": "Single points on those structures, each with a search for lower electronic states, in x2c-TZVPPall (quadruple zeta from K on) with added diffuse functions, and with no counterpoise correction. Open shells are unrestricted, and so is a singlet where that lowers it. Each species has the spin that is lowest in ωB97M-V, which is the main method. ωB97M(2) is a double hybrid.", "CCSD(T)": "On restricted Hartree–Fock orbitals, in x2c-TZVPPall, plus MP2's change on going to x2c-QZVPPall with added diffuse functions. Hf to Hg instead have cc-pwCVTZ-PP and cc-pwCVQZ-PP, with core potentials. The valence is correlated, with any shells just under it, and the rest is frozen. It isn't extrapolated to a complete basis.", "thermal_terms": "An ideal gas at 1 bar, of rigid rotors with PBE0-D3(BJ)'s unscaled harmonic vibrations. The entropy of modes under about 100 cm⁻¹ is damped by Grimme's formula. Only one conformer counts, so entropies and free energies of floppy molecules are rough. All the methods share these terms, and the spin–orbit shift.", "charges_and_bond_orders": "Intrinsic charges and spin populations come from the DFT code's own form of intrinsic atomic orbitals, and bond orders are Wiberg–Mayer indices in similar orbitals.", "spin_orbit_coupling": "Its shift is that of self-consistent two-component PBE0, in a triple-zeta basis with spin–orbit core potentials on heavy atoms. A light degenerate radical has its first-order lowering instead, and a free F, Cl or Br atom has its hydride's shift plus that lowering (an atom's from the DFT code's built-in PBE atom)."}, "check_against_measurements": "This reaction counts as unchecked, as the check had too few cases like it. On 36 measured main-group bond enthalpies (nearly all to H, halogens or alkyls, and none of them to Ga or In), ωB97M-V is off by a mean of 10 kJ/mol (3.1%), and passes the marks that were set beforehand.", "check_of_the_search": "Of 139 random reactions that were searched again, with 2.5 times the effort and other random starts, 0 of 263 species and 2 of 32 saddles came out over 4 kJ/mol lower. The largest fall in a barrier was 41 kJ/mol (13%). The reaction enthalpies moved by a mean of 0.1 kJ/mol (0.04%). That leaves out 1 whose repeat hadn't ended.", "doubts": ["Some of these results are doubtful; see the notes after them."], "products_less_reactants": {"enthalpy_at_298_K_kJ_per_mol": {"ωB97M-V": 270.1, "PBE0-D3(BJ)": 247.4, "r²SCAN-D4": 216.8, "ωB97M(2)": 269.4, "CCSD(T)": 261.9}, "agreement": "The 5 values agree on its sign. They span 53 kJ/mol, or 20% of ωB97M-V's.", "its_parts_kJ_per_mol": {"ωB97M-V electronic energy": 284.9, "spin–orbit shift": 0.2, "PBE0-D3(BJ) zero-point energy": -18.1, "heating to 298 K": 3.1}, "PBE0-D3(BJ)_entropy_at_298_K_J_per_mol_K": 142, "ωB97M-V_Gibbs_energy_at_1_bar_kJ_per_mol": {"298 K": 228, "500 K": 196, "700 K": 164}, "D3(BJ)_dispersion's_part_of_PBE0's_value_kJ_per_mol": 6.2}, "the_broken_bond_in_PBE0-D3(BJ)": {"ligand": "Me", "distances_Å": {"In–C": 2.141}, "bond_order": 0.88, "relaxed_force_constant_N_per_m": 199, "ligand's_intrinsic_charge_e": -0.29, "ligand's_Bader_charge_e": -0.35, "electronic_energy_to_part_the_unrelaxed_fragments_kJ_per_mol": 311, "their_relaxation_afterwards_kJ_per_mol": {"the rest": -18, "the ligand": -32}}, "ceilings_on_the_rate": {"method": "A rough ceiling, as no path was searched: the equilibrium constant, times the rate at which the two products would rejoin if every collision of hard spheres 5 Å across did so, and at most kT/h. A barrier to rejoining, a change of spin or the need to line up makes the real rate lower, perhaps by powers of ten. It's the forward rate alone, in the high-pressure limit, so a small molecule at a reactor's pressure can be far slower, and a surface far faster. The rates aren't checked against measurements, and an error of 10 kJ/mol changes one 8-fold at 300 °C. The methods share their entropies, whose error can be tenfold too, and isn't in the spread.", "200 °C": {"log10_of_the_rate_per_s": {"ωB97M-V": -12.1, "PBE0-D3(BJ)": -9.6, "r²SCAN-D4": -6.2, "ωB97M(2)": -12.0, "CCSD(T)": -11.2}, "spread_across_methods_in_powers_of_ten": 5.9, "in_ωB97M-V": {"set_by": "the products' parting", "ΔH_kJ_per_mol": 270, "log10_of_the_prefactor_of_exp(−ΔH/RT)_per_s": 17.7}}, "300 °C": {"log10_of_the_rate_per_s": {"ωB97M-V": -6.9, "PBE0-D3(BJ)": -4.8, "r²SCAN-D4": -2.0, "ωB97M(2)": -6.8, "CCSD(T)": -6.1}, "spread_across_methods_in_powers_of_ten": 4.9, "in_ωB97M-V": {"set_by": "the products' parting", "ΔH_kJ_per_mol": 270, "log10_of_the_prefactor_of_exp(−ΔH/RT)_per_s": 17.7}}, "400 °C": {"log10_of_the_rate_per_s": {"ωB97M-V": -3.2, "PBE0-D3(BJ)": -1.4, "r²SCAN-D4": 1.0, "ωB97M(2)": -3.1, "CCSD(T)": -2.5}, "spread_across_methods_in_powers_of_ten": 4.1, "in_ωB97M-V": {"set_by": "the products' parting", "ΔH_kJ_per_mol": 269, "log10_of_the_prefactor_of_exp(−ΔH/RT)_per_s": 17.7}}}, "species": [{"species": "InMe(NMe2)2", "name": "bis(dimethylamido)(methyl)indium", "formula": "C5H15InN2", "spin": "singlet", "starts_relaxed": {"by the learned potential": 32, "by DFT, until clearly higher": 1}, "in_PBE0-D3(BJ)": {"bonds_to_the_centre": [{"ligand": "Me", "count": 1, "distances_Å": {"In–C": 2.141}, "bond_order": 0.88, "relaxed_force_constant_N_per_m": 199, "ligand's_intrinsic_charge_e": -0.29}, {"ligand": "NMe2", "count": 2, "distances_Å": {"In–N": 2.025}, "bond_order": 0.89, "relaxed_force_constant_N_per_m": 278, "ligand's_intrinsic_charge_e": -0.36}], "angles_degrees": {"C–In–N": [121, 122], "N–In–N": [118]}, "centre's_charge_e": {"intrinsic": 1.0, "Bader": 1.46}, "dipole_moment_D": 0.68, "highest_filled_level_eV": -5.48, "orbital_gap_eV": 4.92, "zero_point_energy_kJ_per_mol": 519.0, "entropy_at_298_K_J_per_mol_K": 492, "strongest_harmonic_infrared_bands_[cm⁻¹,km/mol]": [[1003, 198], [1242, 143], [2949, 514], [2955, 101], [2974, 258]], "atoms_Å": "In 0.000 0.000 0.000; C 2.099 -0.289 0.308; H 2.453 -1.125 -0.296; H 2.294 -0.515 1.356; H 2.652 0.607 0.031; C 0.152 2.490 -1.720; N -0.716 1.634 -0.959; C -2.091 2.040 -1.046; H 1.197 2.188 -1.618; H 0.080 3.538 -1.390; H -0.087 2.479 -2.795; H -2.492 1.955 -2.069; H -2.214 3.092 -0.745; H -2.725 1.443 -0.390; C -0.949 -2.394 1.593; N -1.341 -1.360 0.674; C -2.744 -1.407 0.371; H -1.461 -2.305 2.564; H -1.184 -3.396 1.202; H 0.126 -2.364 1.789; H -3.010 -0.680 -0.397; H -3.036 -2.398 -0.007; H -3.372 -1.207 1.254"}}, {"species": "In(NMe2)2", "name": "bis(dimethylamido)indium", "formula": "C4H12InN2", "spin": "doublet", "⟨S²⟩_in_ωB97M-V": 0.765, "starts_relaxed": {"by the learned potential": 32, "by DFT, until clearly higher": 1}, "in_PBE0-D3(BJ)": {"bonds_to_the_centre": [{"ligand": "NMe2", "count": 2, "distances_Å": {"In–N": 2.11}, "bond_order": 0.89, "relaxed_force_constant_N_per_m": 100, "ligand's_intrinsic_charge_e": -0.27}], "angles_degrees": {"N–In–N": [103]}, "centre's_charge_e": {"intrinsic": 0.55, "Bader": 0.89}, "centre's_intrinsic_spin_population": 0.42, "dipole_moment_D": 0.01, "highest_filled_level_eV": -5.43, "orbital_gap_eV": 2.42, "zero_point_energy_kJ_per_mol": 422.8, "entropy_at_298_K_J_per_mol_K": 440, "strongest_harmonic_infrared_bands_[cm⁻¹,km/mol]": [[967, 51], [1119, 113], [1444, 134], [2954, 794], [2990, 161]], "atoms_Å": "In 0.000 0.000 0.000; C 2.932 1.021 -0.146; N 1.710 1.076 0.610; C 1.530 2.359 1.241; H 3.005 1.802 -0.919; H 3.795 1.158 0.523; H 3.045 0.052 -0.637; H 0.587 2.391 1.792; H 1.542 3.202 0.532; H 2.345 2.541 1.958; C -0.682 -0.234 2.989; N -1.245 0.083 1.700; C -2.635 -0.278 1.624; H -1.192 0.344 3.774; H -0.785 -1.295 3.263; H 0.379 0.024 3.021; H -3.215 0.298 2.361; H -2.824 -1.342 1.836; H -3.043 -0.056 0.636"}}, {"species": "Me", "name": "methyl radical", "formula": "CH3", "smiles": "[CH3]", "spin": "doublet", "⟨S²⟩_in_ωB97M-V": 0.753}], "notes_on_the_results": {"doubts": ["The DFT code warned of In(NMe2)2 in CCSD(T) (large singles), so that method's value is less sure."]}, "run_times": ["search over shapes, conformers and spins, with the learned potential OrbMol-v2, 3 runs (4 to 23 atoms): 14 to 202 s each on 4 vCPUs (AMD EPYC).", "PBE0-D3(BJ) relaxations and vibrations, in the DFT code, 2 runs (19 to 23 atoms): 329 to 349 s each on 8 vCPUs (AMD EPYC).", "single points in four functionals, with PBE0's charges and bond orders, in the DFT code, 2 runs (19 to 23 atoms): 111 to 174 s each on 8 vCPUs (AMD EPYC).", "PBE0-D3(BJ) relaxations and vibrations, in the DFT code (4 atoms): 14 s on 4 vCPUs (Intel Xeon).", "single points in four functionals, with PBE0's charges and bond orders, in the DFT code (4 atoms): 15 s on 4 vCPUs (AMD EPYC).", "PBE0 single points without and with spin–orbit coupling, in the DFT code, 2 runs (19 to 23 atoms): 17 to 69 s each on 8 vCPUs (AMD EPYC).", "CCSD(T) in a triple-zeta basis, and MP2 in a quadruple-zeta one, in the DFT code, 2 runs (19 to 23 atoms): 481 to 1,961 s each on 32 vCPUs (AMD EPYC).", "CCSD(T) in a triple-zeta basis, and MP2 in a quadruple-zeta one, in the DFT code, in which at least one calculation stopped for want of memory (19 atoms): 329 s on 16 vCPUs (AMD EPYC).", "PBE0 single points without and with spin–orbit coupling, in the DFT code (4 atoms): 3 s on 4 vCPUs (AMD EPYC).", "CCSD(T) in a triple-zeta basis, and MP2 in a quadruple-zeta one, in the DFT code (4 atoms): 4 s on 4 vCPUs (AMD EPYC).", "PBE0-D3(BJ) single points of the two unrelaxed fragments, in the DFT code (19 atoms): 19 s on 8 vCPUs (AMD EPYC)."]}